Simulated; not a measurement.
{"subject": "Diffusion of one W adatom on Al(111) with Si in a quarter of its top layer", "series": ["Adatoms on Al(111) with Si in a quarter of its top layer, in which the adatom changes", "W adatoms on Al(111), with a solute in a quarter of its top layer, in which the solute changes"], "substrate": "The cell has Al₆₀Si₄ and one adatom, in 11.28 × 11.28 Å at 60°, and is 22.4 Å high. It was cut from the fcc crystal (a = 3.990 Å in r²SCAN+rVV10), with close-packed rows along x, and its lowest 32 atoms are held. The added element's arrangement is a chosen model, p(2×2), and wasn't compared with others, such as mixed, clustered or misfitted ones. The clean slab was relaxed in each semilocal method, also from one random shake, which found nothing lower by over 0.02 eV. No other reconstruction was tried, whatever the real face does.", "method": {"r²SCAN+rVV10": "Plane-wave PAW in the DFT code, with a cutoff of 450 eV (the middle of a smooth one), 3 × 3 k-points centred on Γ, Gaussian smearing of 0.15 eV extrapolated to zero, and a dipole correction. Spin is collinear, with a free moment. Each site and saddle is converged to 0.03 eV/Å on DFT's own forces, and each saddle's DFT curvature along its path is negative or nearly zero, unless a doubt says otherwise. Forces had an SCF tolerance of 1e-6 eV an atom, which is looser than the default. Each energy had the default, and the program's search for lower electronic states.", "PBEsol": "Converged in the same way at its own lattice constant (+0.6%), with a cutoff of 420 eV. r²SCAN+rVV10's points didn't give its barriers, so it had a search of its own, from those paths.", "RPBE": "Converged in the same way at its own lattice constant (+1.9%), with a cutoff of 420 eV. r²SCAN+rVV10's points didn't give its barriers, so it had a search of its own, from those paths.", "search": "The learned potential PET-MAD-S v1.6.0 and then PET-OMAD-S v1.0.0, corrected to this case's 64 r²SCAN+rVV10 points, proposed the structures. From 9 unlike places it found 4 sites and traced 10 paths between sites, and 3 exchanges with one surface atom, of which DFT followed the lowest if it came within about 0.6 eV of the hops. Every energy here is DFT's, but which sites a saddle joins, and the stability of each point in other directions, rest on that corrected potential.", "left_out": "The energies have no zero-point or thermal part, and no spin–orbit coupling. The cell is neutral, and the surface has no defects but those named."}, "known_errors": ["No measurement on a strained, capped, alloyed or partly covered metal was compared. Against 87 measured barriers on flat faces, mostly of metals, r²SCAN+rVV10's median error is 26% (0.08 eV), more often too high than too low, which misses our mark of 20%. Between cases that share an adatom or a substrate and differ by over 0.1 eV, it has the right order in 169 of 186 pairs, with a mean error of 47% of the mean difference. The measurements have errors too, and those of different laboratories sometimes differ severalfold. On the 67 that all three have, the median errors are 25% in r²SCAN+rVV10, 26% in PBEsol and 19% in RPBE.", "Against 26 measured adsorption energies of metal atoms, nearly all on metals, r²SCAN+rVV10's median error is 26% (0.53 eV; always guessing the measured median gives 15%), and it binds too strongly in 21. That misses our mark of 10%.", "A harder search from other starts, begun on another potential, was made for 24 random cases of this sort. It changed none of 31 barriers by over 0.03 eV, and 2 more had a value in only one of the searches. Rearranged structures are only met by chance, and it met one over 0.1 eV below the usual search's lowest in 1 of those cases. In one its lowest site was 1.6 eV (20%) higher.", "In 15 random cases on flat metals, two more layers with a finer k-mesh and more vacuum changed barriers by a mean of 0.01 eV (2% of their mean size) and at most 0.03 eV, and adsorption energies by a mean of 0.04 eV (1% or less of their mean size) and at most 0.14 eV. In 1 case the larger cell gave no barrier. In one more the two cells' lowest sites were unlike structures, 2.8 eV apart.", "In 11 random cases on flat metals, a wider cell changed barriers by a mean of 0.01 eV (3% of their mean size) and at most 0.07 eV, and adsorption energies by a mean of 0.04 eV (1% of their mean size) and at most 0.11 eV. In one more the two cells' lowest sites were unlike structures, 1.1 eV apart."], "meanings": "An adsorption energy is from the clean slab and the free atom, and is negative where the atom binds. A barrier for hopping is the highest saddle on the lowest route that was found from the adatom's lowest site to a copy of it, less that site's energy. A structure counts as rearranged, and not as a site, if an atom of the slab has left its place, or if the adatom lies over 2 Å below where it would touch the slab from above (by covalent radii). In an exchange the adatom takes a surface atom's place, and that atom becomes the adatom. Its barrier also counts from the lowest site.", "doubts": ["Some of these results are doubtful; see the notes after them."], "energies_eV": {"barrier for hopping, in the easiest direction": {"r²SCAN+rVV10": 1.264, "PBEsol": 1.381, "RPBE": 1.189}, "barrier for exchange with a surface atom": {"r²SCAN+rVV10": 0.11, "PBEsol": 0.137, "RPBE": 0.076}, "adsorption energy": {"r²SCAN+rVV10": -4.984, "PBEsol": -6.159, "RPBE": -5.066}, "energy after an exchange, from the adatom's lowest site": {"r²SCAN+rVV10": -2.192}}, "not_found": ["The adsorption energy in the rearranged structure isn't given in r²SCAN+rVV10, as a structure that it uses has a whole endless row of the surface slid along, which only so small a cell allows."], "agreement_between_methods": ["The barrier for hopping spans 0.192 eV among these 3 methods, or 15% of their mean size.", "The adsorption energy spans 1.175 eV among these 3 methods, or 22% of their mean size.", "Of the easiest hop and exchange, exchange is lower in r²SCAN+rVV10, PBEsol and RPBE.", "They agree on the sign of each energy that more than one of them gives."], "routes_in_r²SCAN+rVV10": {"barrier for hopping, in the easiest direction": "Routes of this height span the whole plane. On the corrected potential one of them has 5 moves, of 1.1, 1.3, 1.7, 1.3 and 1.1 Å, and advances by (2.8, -4.9) Å.", "barrier for exchange with a surface atom": "On the corrected potential the Al atom that is pushed out ends 3.4 Å from where the adatom was."}, "sites_and_saddles_in_r²SCAN+rVV10": {"lowest site": {"nearest_neighbours_A": "1 Si at 2.32, 1 Al at 2.49, 1 Al at 2.50, 1 Al at 2.71, 1 Al at 2.73, 1 Al at 2.74", "height_over_the_clean_slab's_outermost_atom_A": 1.16, "most_displaced_atom_of_the_slab": "Al, by 0.78 Å", "adatom's_Hirshfeld_moment_muB": 0.5, "cell's_moment_muB": 0.52, "change_in_the_work_function_eV": -0.12, "atoms_around_the_adatom_A": "W 0.00 0.00 0.00; Si 1.61 0.95 -1.37; Al -0.71 -2.22 -0.86; Al -2.35 0.40 -0.76; Al -0.48 2.50 -0.92; Al -0.43 -0.18 -2.69; Al 2.00 -1.63 -0.93"}, "saddle of the hop": {"energy_over_the_lowest_site_eV": 1.264, "nearest_neighbours_A": "1 Si at 2.32, 1 Al at 2.43, 1 Al at 2.49, 1 Al at 2.53", "height_over_the_clean_slab's_outermost_atom_A": 1.71, "most_displaced_atom_of_the_slab": "Si, by 1.94 Å, with its neighbours 1 W at 2.32 Å", "adatom's_Hirshfeld_moment_muB": 0.68, "cell's_moment_muB": 0.66, "change_in_the_work_function_eV": -0.09, "adatom's_rough_share_of_the_motion_along_the_path": 0.24, "atoms_around_the_adatom_A": "W 0.00 0.00 0.00; Si -0.82 2.15 -0.30; Al 1.38 0.94 -1.76; Al -1.95 0.23 -1.53; Al -0.17 -1.93 -1.64; Si 2.56 -1.76 -1.72; Al -0.21 -0.17 -3.96"}, "saddle of the exchange": {"energy_over_the_lowest_site_eV": 0.11, "nearest_neighbours_A": "1 Si at 2.34, 1 Al at 2.48, 1 Al at 2.50, 1 Al at 2.59, 1 Al at 2.74, 1 Al at 2.87", "height_over_the_clean_slab's_outermost_atom_A": 1.1, "most_displaced_atom_of_the_slab": "Al, by 1.23 Å, with its neighbours 1 Si at 2.49, 1 W at 2.50 Å", "adatom's_Hirshfeld_moment_muB": 0.0, "change_in_the_work_function_eV": -0.03, "adatom's_rough_share_of_the_motion_along_the_path": 0.12, "atoms_around_the_adatom_A": "W 0.00 0.00 0.00; Si 1.78 1.02 -1.13; Al -2.12 0.85 -0.97; Al -0.36 -2.48 -0.09; Al -0.18 -0.33 -2.56; Al 2.07 -1.55 -0.91; Al -0.14 2.74 -0.85; Al -2.94 -1.85 -1.04"}, "end of the exchange": {"energy_over_the_lowest_site_eV": -2.192, "nearest_neighbours_A": "1 Si at 2.52, 1 Al at 2.56, 1 Al at 2.62, 1 Al at 2.68, 2 Al at 2.72, 1 Al at 2.73, 1 Al at 2.78, 1 Al at 2.79", "height_over_the_clean_slab's_outermost_atom_A": -0.19, "most_displaced_atom_of_the_slab": "Al, by 2.25 Å, with its neighbours 1 Si at 2.45, 1 W at 2.56 Å", "place": "in the place of the atom that it pushed out", "adatom's_Hirshfeld_moment_muB": 0.0, "change_in_the_work_function_eV": 0.01, "atoms_around_the_adatom_A": "W 0.00 0.00 0.00; Si 1.36 2.12 0.00; Al -0.97 -1.53 1.81; Al -0.12 1.44 -2.18; Al 1.28 -1.02 -2.13; Al -1.47 2.28 0.13; Al -1.45 -1.06 -2.05; Al 2.71 -0.24 0.15; Al 1.08 -2.56 0.16; Al -2.78 -0.19 0.15; Al 2.77 1.39 -2.14; Si -1.84 -3.31 0.36; Al -2.92 1.42 -2.17; Al -0.15 -3.55 -2.11"}, "other site 1": {"energy_over_the_lowest_site_eV": 0.556, "place": "0.6 Å from an fcc hollow (above no atom of the second layer)", "nearest_neighbours_A": "1 Si at 2.30, 2 Al at 2.56, 2 Al at 2.77", "height_over_the_clean_slab's_outermost_atom_A": 1.39, "most_displaced_atom_of_the_slab": "Al, by 0.56 Å", "adatom's_Hirshfeld_moment_muB": 1.19, "cell's_moment_muB": 1.33, "change_in_the_work_function_eV": -0.09, "atoms_around_the_adatom_A": "W 0.00 0.00 0.00; Si 1.25 -0.72 -1.79; Al -0.85 2.07 -1.24; Al -2.22 -0.30 -1.24; Al -0.54 -2.51 -1.03; Al 1.91 1.72 -1.04; Al 0.83 1.13 -3.67; Al -0.57 -1.30 -3.67; Al 3.82 -0.55 -1.36; Al 2.39 -3.04 -1.36"}, "rearranged structure": {"energy_over_the_lowest_site_eV": -2.793, "nearest_neighbours_A": "2 Si at 2.57, 1 Al at 2.57, 1 Al at 2.62, 1 Al at 2.63, 1 Al at 2.64, 1 Al at 2.73, 1 Al at 2.77, 1 Al at 2.79, 1 Al at 2.99", "height_over_the_clean_slab's_outermost_atom_A": -0.24, "most_displaced_atom_of_the_slab": "Al, by 3.42 Å, with its neighbours 1 Al at 2.60, 1 Si at 2.61, 1 Al at 2.64, 1 Al at 2.73, 1 Al at 2.82, 1 Al at 2.89, 1 Al at 2.99, 1 Al at 3.02 Å", "adatom's_Hirshfeld_moment_muB": 0.0, "change_in_the_work_function_eV": 0.16, "atoms_around_the_adatom_A": "W 0.00 0.00 0.00; Si 1.96 -1.24 1.10; Al -0.54 -1.29 -2.15; Si -1.93 1.27 1.12; Al 0.93 1.27 -2.09; Al 2.33 1.19 0.31; Al -2.32 -1.18 0.40; Al 0.21 2.68 0.44; Al -0.16 -2.76 0.17; Al -1.92 1.19 -1.64; Al 2.21 -1.23 -1.59; Al -3.41 -1.25 -2.10"}}, "in_the_other_searches": {"PBEsol": {"lowest site": {"nearest_neighbours_A": "1 Si at 2.33, 1 Al at 2.49, 1 Al at 2.51, 1 Al at 2.67, 1 Al at 2.68, 1 Al at 2.72", "size_of_the_adatom's_moment_muB": 0.0}, "saddle of the easiest hop": {"nearest_neighbours_A": "1 Si at 2.40, 1 Al at 2.41, 1 Al at 2.47, 1 Al at 2.52", "size_of_the_adatom's_moment_muB": 0.0}}, "RPBE": {"lowest site": {"nearest_neighbours_A": "1 Si at 2.37, 1 Al at 2.51, 1 Al at 2.56, 1 Al at 2.64, 1 Al at 2.69, 1 Al at 2.75", "size_of_the_adatom's_moment_muB": 0.0}, "saddle of the easiest hop": {"nearest_neighbours_A": "1 Si at 2.34, 1 Al at 2.46, 1 Al at 2.52, 1 Al at 2.55", "size_of_the_adatom's_moment_muB": 0.0}}}, "clean_surface": {"work_function_eV": {"r²SCAN+rVV10": 4.18, "PBEsol": 4.13, "RPBE": 3.98}}, "free_atom": {"moment_muB": {"r²SCAN+rVV10": 6.0, "PBEsol": 6.0, "RPBE": 6.0}, "note": "Each is that method's lowest state, while the real atom has 4 unpaired electrons (by ASE's table)."}, "notes_on_the_results": {"doubts": ["r²SCAN+rVV10 converged on a lower saddle than the one given, which the search's last paths don't include, so it may have missed a lower route.", "The search met a structure in which the atom has gone beneath the surface, or displaced or reacted with its atoms, and which is 2.79 eV lower in r²SCAN+rVV10, 2.05 eV lower in PBEsol and 2.37 eV lower in RPBE. So any barriers are those of a metastable adatom, and the barrier to that structure, which wasn't calculated, may be lower.", "In PBEsol and RPBE a path between sites that is lower than the hop leads down into a rearranged structure, on the corrected potential. It wasn't counted as a hop, so the atom may well sink or react before it hops, and no rates are given."]}, "run_times": ["r²SCAN+rVV10 relaxation of a bulk metal in the DFT code (1 atoms): 7 s on 8 vCPUs (AMD EPYC).", "r²SCAN+rVV10 relaxation of a clean slab (64 atoms): 75 s on 16 vCPUs (AMD EPYC).", "search for sites and paths on the learned potential PET-MAD-S v1.6.0 (65 atoms): 875 s on 8 vCPUs (AMD EPYC).", "r²SCAN+rVV10 single points that steer the search in the DFT code, 14 runs (65 atoms): 9 to 24 s each on one H100.", "search for sites and paths on the learned potential PET-OMAD-S v1.0.0, corrected to the DFT points so far, 17 runs (65 atoms): 268 to 2,488 s each on 8 vCPUs (AMD EPYC, Intel Xeon).", "r²SCAN+rVV10 points that settle a minimum, and its search for lower states, in the DFT code, 6 runs (65 atoms): 28 to 46 s each on one H100.", "r²SCAN+rVV10 points that settle a saddle, and its search for lower states, in the DFT code, 4 runs (65 atoms): 37 to 77 s each on one H100.", "r²SCAN+rVV10 single point of a clean slab, with the search for lower states, in the DFT code (64 atoms): 114 s on 16 vCPUs (Intel Xeon).", "r²SCAN+rVV10 states of a free atom in the DFT code (1 atoms): 31 s on 8 vCPUs (AMD EPYC).", "PBEsol relaxation of a bulk metal in the DFT code (1 atoms): 5 s on 8 vCPUs (AMD EPYC).", "PBEsol relaxation of a clean slab, 2 runs (64 atoms): 8 to 46 s each on 16 vCPUs (AMD EPYC).", "PBEsol single point of a clean slab, with the search for lower states, in the DFT code (64 atoms): 115 s on 16 vCPUs (Intel Xeon).", "PBEsol states of a free atom in the DFT code (1 atoms): 13 s on 8 vCPUs (AMD EPYC).", "PBEsol points that settle a minimum, and its search for lower states, in the DFT code, 4 runs (65 atoms): 26 to 34 s each on one H100.", "PBEsol points that settle a saddle, and its search for lower states, in the DFT code, 4 runs (65 atoms): 22 to 32 s each on one H100.", "PBEsol single points that steer the search in the DFT code, 4 runs (65 atoms): 9 to 11 s each on one H100.", "RPBE relaxation of a bulk metal in the DFT code (1 atoms): 6 s on 8 vCPUs (AMD EPYC).", "RPBE relaxation of a clean slab, 2 runs (64 atoms): 19 to 158 s each on 16 vCPUs (Intel Xeon).", "RPBE single point of a clean slab, with the search for lower states, in the DFT code (64 atoms): 140 s on 16 vCPUs (Intel Xeon).", "RPBE states of a free atom in the DFT code (1 atoms): 13 s on 8 vCPUs (AMD EPYC).", "RPBE points that settle a minimum, and its search for lower states, in the DFT code, 6 runs (65 atoms): 21 to 78 s each on one H100.", "RPBE points that settle a saddle, and its search for lower states, in the DFT code, 8 runs (65 atoms): 21 to 151 s each on one H100.", "RPBE single points that steer the search in the DFT code, 9 runs (65 atoms): 9 to 12 s each on one H100.", "search for sites and paths on the learned potential PET-OMAD-S v1.0.0, corrected to the DFT points so far (65 atoms): 659 s on 16 vCPUs (AMD EPYC)."]}